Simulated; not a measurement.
{"formula": "ZrO2", "space_group": "I4_1/amd", "property": "band gap under pressure", "method": {"name": "r²SCAN, from cells of slightly less and more volume with the shape and atoms relaxed, at 0 K", "program": "dft", "known_error": "In our tests of r²SCAN on nine mostly stiff crystals without moments, the gap's dE/d ln V was on average 1.0 eV from the measured one and its dE/dP 7 meV per GPa, though a soft crystal's error per GPa can be many times that."}, "notes": ["The remaining notes are on the crystal's structure and ground state.", "The gap in r²SCAN is typically 20 to 30% too narrow, by our tests."], "values": {"gap_slope_with_pressure_meV_per_GPa": 11.8, "gap_slope_with_log_volume_eV": -2.17, "least_direct_gap_slope_with_log_volume_eV": -2.5, "hydrostatic_bulk_modulus_GPa": 184}, "measured": ["Measured on ZrO2 (phase not stated): bulk modulus 212 GPa.", "Measured on ZrO2 (ZrO2 type, 7-coordinated, P21/c): bulk modulus 210 GPa."], "structure": {"origin_choice": 2, "cell": {"a": 4.014, "c": 10.695}, "sites": [["Zr", "4a", 0, 0.75, 0.125], ["O", "8e", 0, 0.25, 0.0764]], "relaxed_in": "r²SCAN", "starting_structure": "a calculated one from the Alexandria database"}, "ground_state": {"method": "r²SCAN", "program": "dft", "energy_above_hull_meV_per_atom": 48, "band_gap_eV": 4.49, "magnetic_order": "none"}, "notes_on_the_results": {"notes": ["With 2% less and more volume (steps of 0.02 in ln V), and the shape and atoms relaxed, the pressure changes by +3.82 and −3.54 GPa, which is a bulk modulus of 184 GPa. Each 1% of volume changes a by 0.26% and c by 0.48%.", "The r²SCAN gap changes by +41 meV when squeezed and by −46 meV when stretched, so dE/d ln V is −2.17 eV and dE/dP is 11.8 meV per GPa.", "The least direct gap changes by +46 meV when squeezed and by −54 meV when stretched, so its dE/d ln V is −2.50 eV and its dE/dP is 13.6 meV per GPa.", "The remaining notes are on the crystal's structure and ground state.", "The crystal lies 48 meV per atom above another structure of this formula, a measured one (COD 2300296) in space group P2_1/c."]}, "run_times": {"this_property": ["r²SCAN relaxation in a fixed cell, 5 runs (6 atoms, 512 k-points): from 10 s (1 step) to 17 s (3 steps) on 4 vCPUs (Intel Xeon), summing to 65 s.", "r²SCAN single point with band energies, 3 runs (6 atoms, 128 k-points, bands at 40 k-points): 8 s each on 4 vCPUs (Intel Xeon), summing to 24 s.", "Together these used 5.9 vCPU-minutes."]}}